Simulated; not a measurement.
{"formula": "CuCrO2", "space_group": "P6_3/mmc", "property": "a calculation that gave no result", "of": {"calculation": "magnetocrystalline anisotropy", "settings": {"functional": "r2SCAN", "self-consistent": false}}, "method": {"name": "magnetocrystalline anisotropy, for the crystal as relaxed in r²SCAN+U (U = 1 eV on Cr)", "program": "dft"}, "notes": ["The remaining notes are on the crystal's structure and ground state.", "In our tests on oxides, the gap in r²SCAN with a U missed measured ones by 0.5 eV on average, and was about as often too wide as too narrow.", "r²SCAN+U can choose the wrong magnetic order, or give one to a crystal that really has none."], "caution": "The crystal's structure or ground state is in some doubt; see the notes after the results.", "structure": {"cell": {"a": 2.972, "c": 11.398}, "sites": [["Cu", "2c", "1/3", "2/3", 0.25], ["Cr", "2a", 0, 0, 0], ["O", "4f", "1/3", "2/3", 0.0888]], "relaxed_in": "r²SCAN+U (U = 1 eV on Cr)", "starting_structure": "a measured one from the Crystallography Open Database"}, "ground_state": {"method": "r²SCAN+U", "program": "dft", "energy_above_hull_meV_per_atom": 0, "magnetic_order": "antiferromagnetic"}, "notes_on_the_results": {"notes": ["The anisotropy is not settled, since the spins' response to spin–orbit coupling comes out unstable. An unstable response may be the method's fault, or the calculated collinear order may be no minimum.", "The remaining notes are on the crystal's structure and ground state.", "In its magnetic order, a distortion strains the crystal by up to 0.3% and shifts atoms by up to 0.02 Å, which is averaged out in the structure that is given."]}, "run_times": {"this_calculation": ["r²SCAN single point with force-theorem magnetic anisotropy, stopped by an error, 3 runs (32 atoms, 24 k-points, spin-polarised): 70 s to 2.3 min each on 16 vCPUs (AMD EPYC), summing to 4.7 min."]}}